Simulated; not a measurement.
{"formula": "CsNbWO6", "space_group": "Imma", "property": "relaxed structure and formation energy", "method": {"name": "r²SCAN", "program": "dft", "known_error": "On oxides and halides in our tests, it missed measured formation enthalpies by 0.07 eV per atom and volumes by 1% on average. Its competing phases and elements may have used any of our builds. Put on one zero, their energies agreed within 0.13 meV per atom in nine of ten, but about one magnetic run in fifty ended in another state."}, "notes": ["A learned potential took the relaxation's first steps, and DFT finished it. No distortion of lower symmetry was looked for, except any that an order of spins or orbitals brings, so the crystal may be unstable against one.", "The values with spin–orbit coupling rest on a further run, with no atom moved. All the others leave it out.", "The hull is built from a list of measured and predicted phases of these elements, in the same method. Most of those were relaxed by a learned potential and then loosely by DFT, which in a few left the potential's cell as it was.", "In our tests the cohesive energies of 22 transition metals missed by 0.4 eV per atom on average, and a compound carries its elements' errors in proportion.", "A label such as O1 counts that element's sites, in the structure's order.", "The formation energy is relative to bcc Cs, bcc Nb, bcc W and O₂ molecules.", "Our list of phases has no other structure of this formula, so none was compared.", "The relaxed crystal is itself among the listed phases, one from the Materials Project.", "In a wide-gap oxide of Ti, V, Nb, Ta, Mo or W, the gap in r²SCAN is typically 0 to 15% below the measured edge of absorption, by our tests.", "With spin–orbit coupling a gap in r²SCAN is usually too narrow, so it needn't be nearer the real one than the gap without."], "structure": {"cell": {"a": 7.312, "b": 7.383, "c": 10.416}, "sites": [["Cs", "4e", 0, 0.25, 0.6274], ["Nb", "4a", 0, 0, 0], ["W", "4c", 0.25, 0.25, 0.25], ["O", "4e", 0, 0.25, 0.3074], ["O", "4e", 0, 0.25, 0.9372], ["O", "16j", 0.1895, 0.0688, 0.1277]], "relaxed_in": "r²SCAN", "before_relaxation": {"source": "a calculated one from the Materials Project", "space_group": "Imma", "cell": {"a": 7.432, "b": 7.498, "c": 10.581}, "sites": [["Cs", "4e", 0, 0.25, 0.626], ["Nb", "4a", 0, 0, 0], ["W", "4c", 0.25, 0.25, 0.25], ["O", "4e", 0, 0.25, 0.3095], ["O", "4e", 0, 0.25, 0.9383], ["O", "16j", 0.1894, 0.0681, 0.1277]]}}, "values": {"formation_energy_eV_per_atom": -2.636, "energy_above_hull_meV_per_atom": 0, "cohesive_energy_eV_per_atom": 6.21, "band_gap_eV": 3.13, "gap_is_direct": false, "least_direct_gap_eV": 3.38, "density_g_per_cm3": 5.97, "volume_Å3_per_atom": 15.62, "magnetic_order": "none", "formation_energy_with_spin_orbit_eV_per_atom": -2.63, "band_gap_with_spin_orbit_eV": 3.01, "least_direct_gap_with_spin_orbit_eV": 3.28, "dimensions_of_bonding": 3, "is_polar": false, "nearest_neighbours_Å": {"W–O": 1.9, "Nb–O": 1.96, "Cs–O": 3.23}, "neighbours": {"Cs": "18 O at 3.23 to 3.75 Å", "Nb": "6 O (2 at 1.96 and 4 at 1.99 Å) [NbO₆ octahedron]", "W": "6 O (4 at 1.90 and 2 at 1.92 Å) [WO₆ octahedron]", "O1": "2 W at 1.92 Å (144° apart) and 3 Cs (1 at 3.33 and 2 at 3.75 Å)", "O2": "2 Nb at 1.96 Å (141° apart) and 3 Cs (1 at 3.23 and 2 at 3.72 Å)", "O3": "1 W at 1.90 Å, 1 Nb at 1.99 Å (W–O–Nb 142°) and 3 Cs (1 at 3.27 and 2 at 3.74 Å)"}, "shortest_distances_of_other_pairs_Å": {"W–W": 3.66, "Nb–W": 3.68, "Nb–Nb": 3.69}, "lowest_mixture_of_other_formulas": [{"formula": "Cs6W11O36", "space_group": "R-3c", "share_of_atoms": 0.453, "formation_energy_eV_per_atom": -2.405}, {"formula": "Cs2Nb4O11", "space_group": "Pnna", "share_of_atoms": 0.436, "formation_energy_eV_per_atom": -2.846, "structure_is_from": "the Materials Project"}, {"formula": "CsNbW2O9", "space_group": "P1", "share_of_atoms": 0.111, "formation_energy_eV_per_atom": -2.548, "structure_is_by_analogy": true}], "energy_above_that_mixture_meV_per_atom": -23}, "measured": ["Measured on CsNbWO6 (alloy, Fd-3m): band gap 3.5 eV (diffuse reflectance)."], "notes_on_the_results": {"notes": ["Through its 6 O, Nb shares corners with 2 Nb (Nb–O–Nb 141°) and 4 W. Through its 6 O, W shares corners with 4 Nb and 2 W (W–O–W 144°). That count leaves out Cs.", "No moments survive from a start with parallel spins.", "The band gap is indirect, from a point near k = (0, 0.67, 0) to Γ. The least direct gap lies at a point near k = (0, 0.72, 0). Here k is in the reciprocal axes of the conventional cell."]}, "run_times": {"relaxation_and_ground_state": ["The learned potential PET-MAD, first guess at the structure, which DFT may not use (18 atoms): 15 s on 4 vCPUs (AMD EPYC).", "r²SCAN single point, 3 runs (18 atoms): from 7 s (3×3×3 k-mesh) to 18 s (45 k-points, spin-polarised) on 4 vCPUs, summing to 39 s.", "r²SCAN relaxation (18 atoms, 45 k-points, 4 steps): 12 s on 4 vCPUs (Intel Xeon 6975P-C).", "r²SCAN single point with band energies, 2 runs (18 atoms, 45 k-points): 13 s (bands at 55 k-points) and 14 s (bands at 25 k-points) on 4 vCPUs.", "r²SCAN+SOC single point with band energies (18 atoms, 3×3×3 k-mesh, bands at 12 k-points): 10 s on 16 vCPUs (Intel Xeon).", "r²SCAN+SOC single point with band energies (18 atoms, 3×3×3 k-mesh, with a search for the band edges over many further k-points): 3 s on one H100 GPU.", "Together these used 8.9 vCPU-minutes and 3 s of an H100."]}}